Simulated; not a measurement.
{"formula": "Ir2In2B", "space_group": "Immm", "property": "optical response and colour of a metal", "method": {"name": "r²SCAN", "program": "dft", "known_error": "In our tests on 21 metals, its reflectance near 633 nm missed the measured one by 4 percentage points in the median, but by 19 to 28 in copper, TiN and AuAl₂, and in an earlier test by 38 in VN."}, "notes": ["The spectrum is that of independent particles, without local fields or spin–orbit coupling. The free electrons' damping isn't calculated, but taken as 0.1 eV. The transitions between bands are smeared by 0.1 eV, and their lifetimes, which would smooth peaks and dips, are left out.", "A reflectance is a flat surface's at normal incidence, and the colour is that of its mirror reflection in daylight. They and ε are means over polarisations. The film is free-standing and has that mean ε, and the sunlight is AM1.5G. The sphere is far smaller than the wavelength, and a value for a range is a mean over photon energy. The dip is the lowest clear local minimum from 390 to 750 nm, and its place is only rough.", "The lowest plasmon is taken as the first energy at which ε₁ rises through zero with an ε₂ under 2, or under 5 if that zero is sharp. The strongest peak of energy loss can lie far higher. Over 8 eV ε₁ often grazes zero, so the plasmon can be many eV wide, and another zero could have counted. Its energy hasn't been tested against measurement."], "values": {"unscreened_plasma_energy_of_free_electrons_eV": 5.7, "least_unscreened_plasma_energy_over_polarisations_eV": 4.23, "polarisation_of_plasmon_and_onset": "along a", "lowest_plasmon_eV": 16.27, "interband_onset_eV": null, "reflectance_percent": {"450 nm": 32, "550 nm": 41, "633 nm": 50, "650 nm": 51}, "permittivity_at_633_nm": {"ε1": -1.2, "ε2": 7.9}, "dip_in_reflectance": {"wavelength_nm": 470, "reflectance_percent": 31}, "interband_ε2": {"0.5 eV": 61, "0.75 eV": 27, "1 eV": 18, "1.25 eV": 13, "1.5 eV": 9.7, "2 eV": 7.5, "3 eV": 8.3, "5 eV": 11}, "plasmonic_quality_−ε1/ε2_at_633_nm": 0.16, "colour_CIELAB": {"L*": 71, "a*": 5, "b*": 12, "C*": 13}, "sunlight_absorbed_by_an_opaque_piece_percent": 43, "daylight_through_a_10_nm_film_percent": 48, "width_of_hyperbolic_range_eV": 0.0, "absorption_of_a_small_sphere_in_water_um2_per_um3": {"400 to 700 nm": 20, "700 to 1350 nm": 8.0}, "mean_interband_ε2_from_800_to_2500_nm": 21}, "structure": {"cell": {"a": 3.318, "b": 5.597, "c": 8.583}, "sites": [["Ir", "4g", 0, 0.2365, 0], ["In", "4i", 0, 0, 0.2963], ["B", "2b", 0, 0.5, 0.5]], "relaxed_in": "r²SCAN", "starting_structure": "a guess, made by putting other elements into another crystal's structure, and relaxing or resizing it with learned potentials"}, "ground_state": {"method": "r²SCAN", "program": "dft", "energy_above_hull_meV_per_atom": 0, "magnetic_order": "none"}, "notes_on_the_results": {"notes": ["The free electrons' plasma energy is 5.70 eV (7.2 along a, 4.2 along b and 5.3 along c). The plasmon is given for light polarised along a, where the crystal conducts best. That polarisation's ε₁ first rises through zero at 2.52 eV, but with an ε₂ of 5.6 that is too damped to count as a plasmon. The lowest zero that is sharp, or has little loss, is the plasmon at 16.27 eV.", "Up to 8 eV, the mean ε₂ of the transitions between bands has a local peak of 13 at 5.5 eV. For light polarised along a, the ε₂ of the transitions between bands is already over 1 at 0.3 eV, the lowest energy that is looked at, so no onset is given. A clear window, in which it stays under 1 just above the plasmon, is looked for only where the plasmon lies under 5 eV.", "At 633 nm, by axis, ε is −9.4 + 6.4i along a, 7.0 + 8.4i along b and −1.2 + 8.8i along c. Depending on the polarisation, it reflects 72% along a, 33% along b and 43% along c, a contrast of 39 points.", "Between 0.5 and 5 eV, a small sphere of it in water absorbs with its most prominent peak at 2.31 eV, where its cross-section for each volume is 26 μm² per μm³ and ε is −3.0 + 5.5i for the polarisation that absorbs most. By 5 eV that cross-section has risen further, to 34. The sphere's plasmon needs ε₁ near −3.5 and a small ε₂.", "From 1.47 eV to 2.51 eV, ε₁ is negative for one polarisation and positive for another, and that is the widest of several such stretches. But to count as hyperbolic it has to be larger in size than ε₂ in both, and no such range is 0.05 eV wide. Within that stretch it comes nearest at 1.84 eV, where ε is −12 + 7.2i along a, 6.5 + 7.2i along b and −3.0 + 8.8i along c."]}, "run_times": {"this_property": ["r²SCAN single point with independent-particle optics (5 atoms, 720 k-points, 35 empty bands): 23 min on 4 vCPUs (AMD EPYC)."]}}